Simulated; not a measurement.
{"formula": "SbAs", "space_group": "R3m", "property": "relaxed structure and ground state", "method": {"name": "RPBE", "program": "dft", "in_general": "The crystal is relaxed with density functional theory in a plane-wave PAW code, using RPBE, a GGA functional, with spin. DFT starts from a learned potential's guess (PET-MAD or PET-OMat) where that lies near the starting structure, and from the starting structure too where the guess goes far. A few collinear magnetic orders are tried wherever a moment survives, and the relaxation keeps the starting symmetry unless such an order lowers it. All this is at 0 K, for perfectly ordered crystals, without zero-point energy, spin–orbit coupling, a Hubbard U or long-range dispersion forces.", "caveats": ["SbAs is usually described with Sb and As sharing the one site of arsenic's structure. This is an ordered model of it, in R3m."]}, "structure": {"cell": {"a": 4.111, "c": 11.646}, "sites": [["Sb", "3a", 0, 0, 0.232], ["As", "3a", 0, 0, 0.7777]], "relaxed_in": "RPBE", "starting_structure": "a guess, made by ordering Sb and As on the sites of arsenic's structure, in the cell of an entry of the Crystallography Open Database", "before_relaxation": {"space_group": "R3m", "cell": {"a": 4.025, "c": 10.837}, "sites": [["Sb", "3a", 0, 0, 0.232], ["As", "3a", 0, 0, 0.768]]}}, "values": {"volume_Å3_per_atom": 28.41, "density_g_per_cm3": 5.75, "formation_energy_eV_per_atom": 0.033, "band_gap_eV": 0.0, "magnetic_order": "none"}, "notes_on_the_results": {"notes": ["Relaxed SbAs: space group R3m, 2 atoms in the primitive cell, 28.41 Å³ per atom, 5.75 g/cm³", "Neighbours: Sb has 6 As (3 at 2.76 and 3 at 3.43 Å) [SbAs₃ trigonal pyramid]. As has 6 Sb (3 at 2.76 and 3 at 3.43 Å).", "The strongest bonds, judged by their lengths, form layers, and the shortest contact between those is Sb–As at 3.43 Å.", "Formation energy: 0.033 eV per atom, from rhombohedral Sb (space group R-3m) and grey As (space group R-3m).", "Magnetism: no moments survive from a start with parallel spins.", "Band gap (RPBE): none, as the valence and conduction bands overlap, by at least 0.49 eV. The density of states at the Fermi level, averaged over about 0.1 eV, is 0.13 per eV per atom."]}, "run_times": {"this_calculation": ["The learned potential PET-MAD, first guess at the structure, which DFT may not use (2 atoms): 29 s on 4 vCPUs (AMD EPYC).", "RPBE single point, 3 runs (2 atoms): from 4 s (1,024 k-points, light settings) to 8 s (196 k-points, spin-polarised) on 4 vCPUs, summing to 17 s.", "RPBE relaxation, 3 runs (2 atoms): from 11 s (7×7×7 k-mesh, 9 steps) to 19 s (3,584 k-points, 7 steps) on 4 vCPUs (AMD EPYC), summing to 46 s.", "RPBE single point with band energies, 4 runs (2 atoms, 800 k-points): from 3 s (bands at 42 k-points) to 13 s (bands at 1,486 k-points) on 4 vCPUs (AMD EPYC), summing to 27 s.", "Together these used 7.9 vCPU-minutes."]}}